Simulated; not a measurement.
{"formula": "Ba2EuNbO6", "space_group": "C2/c", "property": "infrared spectrum", "method": {"name": "r²SCAN, from the harmonic vibrations at Γ and the Born charges, with those charges from Berry phases, and with the electronic permittivity in HSE06", "program": "dft", "known_error": "In our tests of r²SCAN on 200 measured infrared and Raman lines of 41 crystals, half of the frequencies were within 1.6% and nine in ten within 7%, soft ones worst, but no intensity was compared with a measurement; none of those tests was on a magnet."}, "notes": ["In our tests HSE06's electronic permittivity was 5% below the measured one in MnO, but 20 and 51% above it in two compounds of Eu.", "By symmetry, the optical modes are 13Ag + 14Bg, seen in Raman spectra alone; and 15Au + 15Bu, seen in infrared spectra alone.", "Only a few kinds of bond are examined in naming a mode's motion, so it may also stretch others.", "The magnetic order has less symmetry than the atoms, and the modes are averaged over its domains, so any splitting that it causes is left out.", "The lines are at their harmonic, transverse frequencies. Stability away from Γ wasn't calculated. Intensities are areas, averaged over directions and for a mole of the formula as it's written. A relative one has the largest as 100, and is null where symmetry forbids the line. Brackets give the direction of the field that is absorbed. Only the main shares of the kinetic energy are given.", "The remaining notes are on the crystal's structure and ground state.", "The crystal's structure is within 0.1 Å of space group C2/m.", "r²SCAN puts Eu's filled 4f levels too high, which narrows the gap of a compound of divalent Eu or closes it, and its volume can be 5% too small. It also binds trivalent Eu too weakly, by about 0.6 eV for each Eu atom beyond its usual error, in our test against measurement.", "Beside the open 4f shell of trivalent Ce, Eu or Yb, the gap in r²SCAN usually opens at the 4f levels, and was 4 to 8 times too narrow in our tests on five oxides.", "r²SCAN can choose the wrong magnetic order, or give one to a crystal that really has none."], "caution": "Some of these results are doubtful; see the notes after them.", "values": {"infrared_active_lines": 30, "strongest_line_cm-1": 474, "its_intensity_km_per_mol": 1761, "total_intensity_km_per_mol": 13746, "highest_polar_longitudinal_frequency_cm-1": 754, "lines": [{"frequency_cm-1": 46, "symmetry": "Bg", "relative_intensity": null, "raman_active": true, "kinetic_energy": "O 99%", "motion": "turns NbO₆ groups"}, {"frequency_cm-1": 54, "symmetry": "Bg", "relative_intensity": null, "raman_active": true, "kinetic_energy": "O 93%", "motion": "turns NbO₆ groups"}, {"frequency_cm-1": 64, "symmetry": "Bu (⊥ b)", "relative_intensity": 0, "raman_active": false, "kinetic_energy": "Ba 70%, Eu 17%"}, {"frequency_cm-1": 66, "symmetry": "Bg", "relative_intensity": null, "raman_active": true, "kinetic_energy": "Ba 76%"}, {"frequency_cm-1": 71, "symmetry": "Au (∥ b)", "relative_intensity": 0, "raman_active": false, "kinetic_energy": "Ba 68%, Eu 20%"}, {"frequency_cm-1": 76, "symmetry": "Ag", "relative_intensity": null, "raman_active": true, "kinetic_energy": "Ba 95%"}, {"frequency_cm-1": 81, "symmetry": "Au (∥ b)", "relative_intensity": 0, "raman_active": false, "kinetic_energy": "Ba 85%"}, {"frequency_cm-1": 82, "symmetry": "Bg", "relative_intensity": null, "raman_active": true, "kinetic_energy": "Ba 95%"}, {"frequency_cm-1": 93, "symmetry": "Bu (⊥ b)", "relative_intensity": 0, "raman_active": false, "kinetic_energy": "O 81%", "motion": "turns NbO₆ groups"}, {"frequency_cm-1": 98, "symmetry": "Au (∥ b)", "relative_intensity": 39, "raman_active": false, "kinetic_energy": "Ba 49%, O 36%"}, {"frequency_cm-1": 99, "symmetry": "Bg", "relative_intensity": null, "raman_active": true, "kinetic_energy": "Ba 93%"}, {"frequency_cm-1": 99, "symmetry": "Ag", "relative_intensity": null, "raman_active": true, "kinetic_energy": "Ba 99%"}, {"frequency_cm-1": 105, "symmetry": "Ag", "relative_intensity": null, "raman_active": true, "kinetic_energy": "Ba 95%"}, {"frequency_cm-1": 105, "symmetry": "Bu (⊥ b)", "relative_intensity": 31, "raman_active": false, "kinetic_energy": "Ba 52%, O 29%"}, {"frequency_cm-1": 119, "symmetry": "Bu (⊥ b)", "relative_intensity": 16, "raman_active": false, "kinetic_energy": "Ba 54%, O 19%, Eu 18%"}, {"frequency_cm-1": 129, "symmetry": "Bu (⊥ b)", "relative_intensity": 0, "raman_active": false, "kinetic_energy": "O 85%", "motion": "turns NbO₆ groups"}, {"frequency_cm-1": 132, "symmetry": "Ag", "relative_intensity": null, "raman_active": true, "kinetic_energy": "O 73%, Nb 27%", "motion": "shifts NbO₆ groups"}, {"frequency_cm-1": 143, "symmetry": "Bg", "relative_intensity": null, "raman_active": true, "kinetic_energy": "O 60%, Ba 21%, Nb 20%", "motion": "shifts NbO₆ groups"}, {"frequency_cm-1": 151, "symmetry": "Au (∥ b)", "relative_intensity": 6, "raman_active": false, "kinetic_energy": "Eu 60%, O 25%, Ba 15%"}, {"frequency_cm-1": 157, "symmetry": "Au (∥ b)", "relative_intensity": 48, "raman_active": false, "kinetic_energy": "Eu 52%, O 40%"}, {"frequency_cm-1": 158, "symmetry": "Bu (⊥ b)", "relative_intensity": 69, "raman_active": false, "kinetic_energy": "Eu 54%, O 42%"}, {"frequency_cm-1": 159, "symmetry": "Ag", "relative_intensity": null, "raman_active": true, "kinetic_energy": "O 95%", "motion": "turns NbO₆ groups"}, {"frequency_cm-1": 165, "symmetry": "Ag", "relative_intensity": null, "raman_active": true, "kinetic_energy": "O 99%", "motion": "bends NbO₆ groups"}, {"frequency_cm-1": 168, "symmetry": "Bu (⊥ b)", "relative_intensity": 48, "raman_active": false, "kinetic_energy": "Eu 58%, O 37%"}, {"frequency_cm-1": 170, "symmetry": "Au (∥ b)", "relative_intensity": 2, "raman_active": false, "kinetic_energy": "Eu 68%, Ba 24%"}, {"frequency_cm-1": 171, "symmetry": "Bu (⊥ b)", "relative_intensity": 52, "raman_active": false, "kinetic_energy": "Eu 59%, O 36%"}, {"frequency_cm-1": 183, "symmetry": "Au (∥ b)", "relative_intensity": 4, "raman_active": false, "kinetic_energy": "O 96%", "motion": "bends NbO₆ groups"}, {"frequency_cm-1": 193, "symmetry": "Au (∥ b)", "relative_intensity": 0, "raman_active": false, "kinetic_energy": "O 63%, Eu 33%", "motion": "turns NbO₆ groups"}, {"frequency_cm-1": 197, "symmetry": "Bg", "relative_intensity": null, "raman_active": true, "kinetic_energy": "Nb 65%, O 32%", "motion": "shifts NbO₆ groups"}, {"frequency_cm-1": 200, "symmetry": "Au (∥ b)", "relative_intensity": 9, "raman_active": false, "kinetic_energy": "O 96%", "motion": "bends NbO₆ groups"}, {"frequency_cm-1": 231, "symmetry": "Bu (⊥ b)", "relative_intensity": 5, "raman_active": false, "kinetic_energy": "O 93%", "motion": "bends NbO₆ groups"}, {"frequency_cm-1": 235, "symmetry": "Ag", "relative_intensity": null, "raman_active": true, "kinetic_energy": "O 92%", "motion": "bends NbO₆ groups"}, {"frequency_cm-1": 253, "symmetry": "Bg", "relative_intensity": null, "raman_active": true, "kinetic_energy": "O 74%, Nb 26%", "motion": "bends NbO₆ groups"}, {"frequency_cm-1": 287, "symmetry": "Au (∥ b)", "relative_intensity": 49, "raman_active": false, "kinetic_energy": "Nb 75%, O 15%"}, {"frequency_cm-1": 288, "symmetry": "Bu (⊥ b)", "relative_intensity": 55, "raman_active": false, "kinetic_energy": "Nb 71%, O 18%"}, {"frequency_cm-1": 289, "symmetry": "Bu (⊥ b)", "relative_intensity": 60, "raman_active": false, "kinetic_energy": "Nb 69%, O 20%"}, {"frequency_cm-1": 290, "symmetry": "Bg", "relative_intensity": null, "raman_active": true, "kinetic_energy": "O 49%, Nb 48%", "motion": "bends NbO₆ groups"}, {"frequency_cm-1": 291, "symmetry": "Ag", "relative_intensity": null, "raman_active": true, "kinetic_energy": "Nb 61%, O 35%", "motion": "bends NbO₆ groups"}, {"frequency_cm-1": 344, "symmetry": "Bu (⊥ b)", "relative_intensity": 0, "raman_active": false, "kinetic_energy": "O 99%", "motion": "bends NbO₆ groups"}, {"frequency_cm-1": 348, "symmetry": "Au (∥ b)", "relative_intensity": 0, "raman_active": false, "kinetic_energy": "O 99%", "motion": "bends NbO₆ groups"}, {"frequency_cm-1": 362, "symmetry": "Bg", "relative_intensity": null, "raman_active": true, "kinetic_energy": "O 99%", "motion": "bends NbO₆ groups"}, {"frequency_cm-1": 368, "symmetry": "Ag", "relative_intensity": null, "raman_active": true, "kinetic_energy": "O 99%", "motion": "bends NbO₆ groups"}, {"frequency_cm-1": 377, "symmetry": "Ag", "relative_intensity": null, "raman_active": true, "kinetic_energy": "O 100%", "motion": "bends NbO₆ groups"}, {"frequency_cm-1": 401, "symmetry": "Au (∥ b)", "relative_intensity": 0, "raman_active": false, "kinetic_energy": "O 97%", "motion": "bends NbO₆ groups"}, {"frequency_cm-1": 403, "symmetry": "Bg", "relative_intensity": null, "raman_active": true, "kinetic_energy": "O 81%, Nb 17%", "motion": "bends NbO₆ groups"}, {"frequency_cm-1": 437, "symmetry": "Bg", "relative_intensity": null, "raman_active": true, "kinetic_energy": "O 99%", "motion": "stretches Nb–O antisymmetrically"}, {"frequency_cm-1": 444, "symmetry": "Ag", "relative_intensity": null, "raman_active": true, "kinetic_energy": "O 99%", "motion": "stretches Nb–O antisymmetrically"}, {"frequency_cm-1": 474, "symmetry": "Au (∥ b)", "relative_intensity": 100, "raman_active": false, "kinetic_energy": "O 98%", "motion": "stretches Nb–O antisymmetrically"}, {"frequency_cm-1": 474, "symmetry": "Bu (⊥ b)", "relative_intensity": 94, "raman_active": false, "kinetic_energy": "O 98%", "motion": "stretches Nb–O antisymmetrically"}, {"frequency_cm-1": 485, "symmetry": "Bu (⊥ b)", "relative_intensity": 92, "raman_active": false, "kinetic_energy": "O 98%", "motion": "stretches Nb–O antisymmetrically"}, {"frequency_cm-1": 487, "symmetry": "Ag", "relative_intensity": null, "raman_active": true, "kinetic_energy": "O 100%", "motion": "stretches Nb–O antisymmetrically"}, {"frequency_cm-1": 493, "symmetry": "Bg", "relative_intensity": null, "raman_active": true, "kinetic_energy": "O 100%", "motion": "stretches Nb–O antisymmetrically"}, {"frequency_cm-1": 505, "symmetry": "Bu (⊥ b)", "relative_intensity": 0, "raman_active": false, "kinetic_energy": "O 100%", "motion": "stretches Nb–O antisymmetrically"}, {"frequency_cm-1": 505, "symmetry": "Au (∥ b)", "relative_intensity": 0, "raman_active": false, "kinetic_energy": "O 100%", "motion": "stretches Nb–O antisymmetrically"}, {"frequency_cm-1": 685, "symmetry": "Bg", "relative_intensity": null, "raman_active": true, "kinetic_energy": "O 91%", "motion": "stretches Nb–O antisymmetrically"}, {"frequency_cm-1": 754, "symmetry": "Au (∥ b)", "relative_intensity": 0, "raman_active": false, "kinetic_energy": "O 99%", "motion": "stretches Nb–O symmetrically"}, {"frequency_cm-1": 773, "symmetry": "Ag", "relative_intensity": null, "raman_active": true, "kinetic_energy": "O 100%", "motion": "stretches Nb–O symmetrically"}]}, "structure": {"cell": {"a": 10.459, "b": 6, "c": 10.416, "beta": 108.93}, "sites": [["Ba", "8f", 0.1231, 0.2493, 0.6243], ["Eu", "4c", 0.25, 0.25, 0], ["Nb", "4e", 0, 0.249, 0.25], ["O", "8f", 0.1007, 0.0141, 0.3802], ["O", "8f", 0.1019, 0.484, 0.3788], ["O", "8f", 0.1428, 0.2468, 0.1606]], "relaxed_in": "r²SCAN", "starting_structure": "a calculated one from the Materials Project"}, "ground_state": {"method": "r²SCAN", "program": "dft", "energy_above_hull_meV_per_atom": 0, "magnetic_order": "ferromagnetic", "kind_of_order_is_decided_in_this_method": false}, "notes_on_the_results": {"notes": ["The second strongest line, at 474 cm⁻¹, is 94% as strong as the strongest, so a small error could make them change places.", "The Born charges, as means over directions and each element's atoms, are 2.71 for Ba, 4.71 for Eu, 7.26 for Nb and −2.90 for O. A line's dipole needn't follow from the mean Born charges, since their principal values run from −4.89 to −1.84 for O.", "The remaining notes are on the crystal's structure and ground state.", "The crystal's relaxation began in space group I4/m with 10 atoms in the primitive cell, and didn't keep that symmetry.", "Its Eu has a moment of about 6 μB, which marks it as trivalent, or nearly so. The real trivalent ion has no moment in its ground state, since its orbital moment, which is left out here, cancels its spin. r²SCAN also puts its one empty majority-spin 4f level at or just above the Fermi level, which closes any real gap or makes it far too narrow."]}, "run_times": {"this_property": ["r²SCAN finite-difference Γ-point phonons with their ground state (20 atoms, 108 k-points, spin-polarised): 58 min on 16 vCPUs (Intel Xeon).", "r²SCAN single point with Berry-phase polarisation, 61 runs (20 atoms, 144 k-points, spin-polarised): 57 s to 3.2 min each on 16 vCPUs (Intel Xeon), summing to 1.7 h.", "HSE06 single point (20 atoms, 32 k-points, spin-polarised): 4.4 min on 16 vCPUs (Intel Xeon).", "HSE06 DFPT permittivity and Born charges with their ground state (20 atoms, 32 k-points, further k-points of its own for the field's response, spin-polarised): 10 min on 32 vCPUs (AMD EPYC).", "Together these used 49 vCPU-hours."]}}